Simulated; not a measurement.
{"formula": "Rb2Ga4O7", "space_group": "P-31m", "property": "effective masses", "method": {"name": "r²SCAN without spin–orbit coupling or phonons, as the bare bands' conductivity masses, averaged over each edge's carriers at 300 K", "program": "The DFT code and BoltzTraP2 26.3.1", "known_error": "In our tests against HSE06 with spin–orbit coupling, r²SCAN's mean masses were 8% off for the electrons of 12 semiconductors and 13% off for the holes of nine, which were mostly too light."}, "notes": ["A carrier's mass is the harmonic mean over directions.", "The distance to the next band is the least at one k-point, among the states within 0.1 eV of the edge.", "The remaining notes are on the crystal's structure and ground state.", "The gap in r²SCAN is typically 20 to 30% too narrow, by our tests."], "values": {"electron_mass_mₑ": 0.3, "electron_masses_by_direction_mₑ": {"in the ab plane": 0.29, "along c": 0.32}, "electron_density_of_states_mass_mₑ": 0.3, "effective_density_of_conduction_states_at_300_K_per_cm3": 4.1e+18, "conduction_bottom_at": "Γ", "distance_to_the_next_conduction_band_eV": 3.22, "hole_mass_mₑ": 2.8, "hole_masses_by_direction_mₑ": {"in the ab plane": 4.7, "along c": 1.5}, "hole_density_of_states_mass_mₑ": 15, "effective_density_of_valence_states_at_300_K_per_cm3": 1.4e+21, "valence_top_at": "Γ", "distance_to_the_next_valence_band_eV": 0.0}, "structure": {"cell": {"a": 5.177, "c": 6.901}, "sites": [["Rb", "2c", "1/3", "2/3", 0], ["Ga", "2d", "1/3", "2/3", 0.5], ["Ga", "2e", 0, 0, 0.272], ["O", "1a", 0, 0, 0], ["O", "6k", 0.3486, 0, 0.3416]], "relaxed_in": "r²SCAN", "starting_structure": "a calculated one, made by putting other elements into a structure from the Materials Project or the Crystallography Open Database and relaxing it with the learned potential PET-OMat"}, "ground_state": {"method": "r²SCAN", "program": "dft", "energy_above_hull_meV_per_atom": 30, "magnetic_order": "none"}, "run_times": {"this_property": ["r²SCAN single point with band energies, 3 runs (13 atoms, 81 k-points): from 4 s (bands at 20 k-points) to 8 s (bands at 50 k-points) on 4 vCPUs (AMD EPYC), summing to 17 s.", "r²SCAN single point with band energies, 4 runs (13 atoms, 81 k-points): from 7 s (bands at 255 k-points) to 23 s (bands at 320 k-points) on 16 vCPUs, summing to 50 s.", "BoltzTraP2, band interpolation and Boltzmann transport (13 atoms, 10 bands, 568 irreducible k-points): 45 s on 4 vCPUs (AMD EPYC).", "Together these used 17 vCPU-minutes."]}}